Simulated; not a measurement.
{"fragment": "Ru(cyclo[CCHCHCHCH])Cp", "formula": "RuC10H9", "abbreviations": {"Cp": "cyclopentadienyl, C5H5"}, "face": "Ru(0001)", "about": "Part of a network of reactions for the thermal atomic layer deposition of Ru on itself. The slab was cut from the crystal at rev-vdW-DF2's lattice (a = 2.711, c = 4.276 Å), and is 6.4 Å thick, with its lowest 50% of atoms held. In rev-vdW-DF2's tests of this slab with Cl, CO and an adatom, a finer k-mesh than the energies' moved an energy of adsorption by up to 0.01 eV (0.5%), a wider cell (where the site was the same) by 0.01 eV (0.6%), and more held layers by 0.07 eV (3.3%), where the percentages are of those energies' mean size.", "method": "Plane-wave PAW DFT. rev-vdW-DF2 made the structures and vibrations, from starts that learned potentials proposed, and r²SCAN+rVV10, optB88-vdW and RPBE are single points on those structures. optB88-vdW is close kin to rev-vdW-DF2, so their agreement shows little, and RPBE has no dispersion, so it binds large fragments too weakly. A star marks what is adsorbed. Each fragment is alone in its cell on a clean face, where a film that grows is crowded and rough. Energies are electronic, with no zero-point energy unless they say so. The slab is Ru100, with its lowest 50 atoms held, in a cell of 1.59 nm² by 25 Å, with a dipole correction. Its k-mesh is 2×2 shifted for structures and 3×3 shifted for energies, which are extrapolated from a Gaussian smearing of 0.2 eV. Each energy had a search for lower electronic states. rev-vdW-DF2's also tested for a magnet, and the other methods have spin only where it found one. Free molecules and solids were relaxed in rev-vdW-DF2 too, in cells and meshes of their own, and each method has one cutoff for them and the slab. Atoms count as bonded within 1.22 times the sum of their covalent radii plus 0.1 Å, and hollows of different stacking aren't told apart. Wavenumbers are with the slab held still, so by the reduced mass the stretch of a bond to one of its atoms is too low, by up to about half where that atom is much the lighter.", "search": "The learned potential PET-MAD relaxed 64 starts, which were made by docking it at random sites. It then tried 32 changes to the lowest. Another learned potential relaxed 96 more starts. DFT relaxed 3 of the proposed structures.", "known_errors": ["Against 9 binding energies of H, O and small molecules on Ru, Rh and Ir, derived from measurements, the mean absolute error was 0.33 eV (29% of the mean size) in rev-vdW-DF2, 0.49 (43%) in r²SCAN+rVV10, 0.33 (29%) in optB88-vdW and 0.29 (25%) in RPBE. In rev-vdW-DF2, all of them were too strong. RPBE's error is mostly that of NH₃ and two alkanes, which it binds too weakly or not at all. In rev-vdW-DF2, 7 differences between them of over 0.2 eV (0.61 on average) were 25% off, and 100% had the right sign. So rev-vdW-DF2 missed our pass mark (0.2 eV and 25%, with differences under 50% off and 85% right in sign). Trends between faces are barely tested. No measured case had a halogen, a precursor or a large ligand, or was on Mo or a compound.", "In all 26 whole reactions that were checked against tabulated enthalpies (of metal halides, carbonyls and RuO₄), all four methods put the way from the gaseous precursor to the film too far uphill, by a mean 1.6 to 1.9 eV a molecule (47% to 57% of the mean size). Their spread doesn't show this error, and how it's shared among the steps is unknown.", "A random 75 early fragments were searched again, about three times as hard and from another seed. In rev-vdW-DF2 that found a state over 0.1 eV lower (3% of a mean formation energy) in 6 of them, by at most 0.8 eV. The larger ones among them had had about 50 to 65 starts on PET-MAD, where later ones have 112."], "first_starts_that_became_something_else_on_PET-MAD": {"Ru(cyclo[CCHCHCHCH])2* + H*": 4, "RuH(cyclo[CCHCHCHCH])2*": 1, "Ru([CH]1[CH][CH][C]([CH]2[CH][CH][CH][CH]2)[CH]1)*": 1}, "formation_energy_eV": {"reaction": "Ru(solid) + 10 CH4(g) → Ru(cyclo[CCHCHCHCH])(Cp)* + 15.5 H2(g)", "rev-vdW-DF2": 8.98, "r²SCAN+rVV10": 10.06, "optB88-vdW": 9.07, "RPBE": 12.24, "range": "3.26 eV, 32% of their mean size (1.08 eV without RPBE)", "signs": "agree"}, "in_rev-vdW-DF2": {"bonded": "Ru to 3 Ru; C to 1 Ru (×5)", "bonds_to_the_slab_Å": {"Ru1–Ru(s)": [2.57, 2.57, 2.6], "C12–Ru(s)": [2.07], "C13–Ru(s)": [2.29], "C15–Ru(s)": [2.27], "C17–Ru(s)": [2.27], "C19–Ru(s)": [2.3]}, "own_bonds_Å": {"Ru1–C2": 2.27, "Ru1–C4": 2.25, "C2–C4": 1.43, "Ru1–C6": 2.25, "C4–C6": 1.44, "Ru1–C8": 2.27, "C6–C8": 1.43, "Ru1–C10": 2.3, "C2–C10": 1.43, "C8–C10": 1.43, "Ru1–C12": 2.07, "C12–C13": 1.48, "C13–C15": 1.43, "C15–C17": 1.48, "C12–C19": 1.48, "C17–C19": 1.43}, "bader_charge_e": -0.26, "bader_charges_e": {"Ru1": 0.41, "C2": -0.09, "C4": -0.09, "C6": -0.09, "C8": -0.09, "C10": -0.11, "C12": -0.27, "C13": -0.13, "C15": -0.12, "C17": -0.13, "C19": -0.13}, "work_function_eV": {"clean": 5.29, "with_it": 4.31}, "d_band_centre_of_the_bonded_atoms_when_clean_eV": -1.46, "largest_move_of_a_slab_atom_Å": 0.11, "wavenumbers_cm-1": "49 56 57 79 104 107 156 208 256 287 297 312 318 333 402 554 563 566 637 745 750 751 778 790 804 806 809 813 842 853 878 885 931 982 988 991 994 1033 1038 1043 1100 1101 1220 1240 1270 1305 1333 1336 1339 1399 1403 3047 3053 3087 3087 3098 3136 3144 3152 3157", "poses_and_their_eV_above_it_on_the_structures_mesh": [["Ru to 3 Ru; C to 1 Ru (×5)", 0.0], ["Ru to 3 Ru; C to 1 Ru (×4)", 0.03]], "structure_Å": "Ru1 0.00 0.00 2.02; C2 1.17 -1.23 3.52; H3 2.20 -1.53 3.36; C4 0.73 -0.03 4.15; H5 1.37 0.76 4.54; C6 -0.71 -0.03 4.15; H7 -1.35 0.75 4.55; C8 -1.15 -1.24 3.54; H9 -2.18 -1.54 3.38; C10 0.01 -1.99 3.17; H11 0.01 -2.98 2.71; C12 0.00 2.07 2.01; C13 1.17 2.96 2.14; H14 2.16 2.61 2.46; C15 0.74 4.33 2.24; H16 1.32 5.13 2.68; C17 -0.74 4.32 2.23; H18 -1.33 5.13 2.68; C19 -1.17 2.96 2.14; H20 -2.15 2.61 2.47; Ru(s) -1.45 -0.77 0.04; Ru(s) 1.44 -0.78 0.04; Ru(s) -0.01 1.62 -0.01; Ru(s) 1.37 3.97 0.09; Ru(s) -1.38 3.97 0.09"}, "notes_on_the_results": {"doubts": ["It has a ring that lies on the slab, and holds its Ru by only one carbon, so it's well on the way to splitting."]}, "run_times": ["a search for a fragment's poses with the learned potential PET-MAD (120 atoms): 621 s on 16 vCPUs (AMD EPYC).", "relaxations with a learned potential, and not DFT (120 atoms): 27 s on one shared H100.", "rev-vdW-DF2 relaxation of a slab, 4 runs (100 to 120 atoms): 82 to 876 s each on 16 vCPUs (AMD EPYC).", "rev-vdW-DF2 single point on a slab, with a search for lower electronic states, 3 runs (100 to 120 atoms): 47 to 779 s each on 16 vCPUs (AMD EPYC).", "r²SCAN+rVV10 single point on a slab, with a search for lower electronic states, 2 runs (100 to 120 atoms): 266 to 291 s each on 16 vCPUs (AMD EPYC).", "optB88-vdW single point on a slab, with a search for lower electronic states, 2 runs (100 to 120 atoms): 78 to 131 s each on 16 vCPUs (AMD EPYC).", "RPBE single point on a slab, with a search for lower electronic states, 2 runs (100 to 120 atoms): 54 to 102 s each on 16 vCPUs (AMD EPYC).", "a run of the DFT code that needed more memory (120 atoms): 699 s on 16 vCPUs (AMD EPYC).", "rev-vdW-DF2 single point on a slab, with a search for lower electronic states (120 atoms): 340 s on 32 vCPUs (AMD EPYC).", "rev-vdW-DF2 force constants of an adsorbate by finite differences in the DFT code, 4 runs (120 atoms): 878 to 1,179 s each on 16 vCPUs (AMD EPYC)."]}